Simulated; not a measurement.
{"formula": "Rb2TiP2", "space_group": "Ibam", "property": "effective masses", "method": {"name": "r²SCAN+rVV10 without spin–orbit coupling or phonons, as the bare bands' conductivity masses, averaged over each edge's carriers at 300 K", "program": "The DFT code and BoltzTraP2 26.3.1", "known_error": "In our tests against HSE06 with spin–orbit coupling, r²SCAN's mean masses were 8% off for the electrons of 12 semiconductors and 13% off for the holes of nine, which were mostly too light."}, "notes": ["A carrier's mass is the harmonic mean over directions.", "The distance to the next band is the least at one k-point, among the states within 0.1 eV of the edge.", "Coordinates of k are in the reciprocal axes of the conventional cell."], "caution": "The crystal's structure or ground state is in some doubt; see the notes after the results.", "values": {"electron_mass_mₑ": 2.2, "electron_masses_by_direction_mₑ": {"along c": 1.6, "along a": 2.2, "along b": 3.4}, "electron_density_of_states_mass_mₑ": 2.1, "effective_density_of_conduction_states_at_300_K_per_cm3": 7.5e+19, "conduction_bottom_at": "zone-boundary point k = (0, 1, 0)", "distance_to_the_next_conduction_band_eV": 0.04, "hole_mass_mₑ": 0.45, "hole_masses_by_direction_mₑ": {"along c": 0.18, "along b": 1.3, "along a": 5.8}, "hole_density_of_states_mass_mₑ": 0.99, "effective_density_of_valence_states_at_300_K_per_cm3": 2.5e+19, "valence_top_at": "zone-boundary point k = (0, 1, 0)", "distance_to_the_next_valence_band_eV": 0.83}, "structure": {"cell": {"a": 7.28, "b": 13.443, "c": 6.388}, "sites": [["Rb", "8j", 0.1444, 0.3473, 0], ["Ti", "4a", 0, 0, 0.25], ["P", "8j", 0.1722, 0.0937, 0]], "relaxed_in": "r²SCAN+rVV10", "starting_structure": "a calculated one from the Alexandria database"}, "ground_state": {"method": "r²SCAN+rVV10", "program": "dft", "energy_above_hull_meV_per_atom": 0, "magnetic_order": "none"}, "notes_on_the_results": {"notes": ["The remaining notes are on the crystal's structure and ground state.", "At its size, the gap in r²SCAN+rVV10 is typically 20 to 40% too narrow, by our tests, and can be under half the real one."]}, "run_times": {"this_property": ["r²SCAN+rVV10 single point with band energies, 6 runs (10 atoms, 75 k-points): from 5 s (bands at 40 k-points) to 16 s (bands at 320 k-points) on 16 vCPUs, summing to 62 s.", "BoltzTraP2, band interpolation and Boltzmann transport (10 atoms, 4 bands, 656 irreducible k-points): 15 s on 4 vCPUs (Intel Xeon).", "Together these used 18 vCPU-minutes."]}}